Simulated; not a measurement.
{"formula": "Ge4SeS3", "space_group": "Pm", "property": "relaxed structure and formation energy", "method": {"name": "r²SCAN+rVV10", "program": "dft", "known_error": "On crystals of molecules or chains in our tests, it missed measured formation enthalpies by 0.07 eV per atom and volumes by 3% on average. Its competing phases and elements may have used one too. Put on one zero, their energies agreed within 0.13 meV per atom in nine of ten, but about one magnetic run in fifty ended in another state."}, "notes": ["A learned potential took the relaxation's first steps, and DFT finished it. No distortion of lower symmetry was looked for, except any that an order of spins or orbitals brings, so the crystal may be unstable against one.", "The hull is built from a list of measured and predicted phases of these elements, in the same method. Most of those were relaxed by a learned potential and then loosely by DFT, which in a few left the potential's cell as it was.", "A label such as Ge1 counts that element's sites, in the structure's order.", "The formation energy is relative to diamond Ge, trigonal Se and orthorhombic S₈.", "Our list of phases has no other structure of this formula, so none was compared."], "caution": "Some of these results are doubtful; see the notes after them.", "values": {"formation_energy_eV_per_atom": -0.211, "energy_above_hull_meV_per_atom": 74, "cohesive_energy_eV_per_atom": 3.73, "band_gap_eV": 0.8, "gap_is_direct": false, "least_direct_gap_eV": 0.85, "density_g_per_cm3": 4.17, "volume_Å3_per_atom": 23.16, "magnetic_order": "none", "dimensions_of_bonding": 1, "is_polar": true, "nearest_neighbours_Å": {"Ge–S": 2.36, "Ge–Se": 2.52}, "neighbours": {"Ge1": "2 S at 2.45 Å, 1 Se at 2.52 Å and 2 Ge at 2.87 Å [GeS₂Se, with angles of 90 and 97°]", "Ge2 and Ge3": "3 S at 2.37 to 2.44 Å [GeS₃ trigonal pyramid]", "Ge4": "1 S at 2.36 Å, 2 Se at 2.54 Å and 2 Ge at 2.87 Å [GeSSe₂, with angles of 92°]", "Se": "3 Ge (1 at 2.52 and 2 at 2.54 Å)", "S1, S2 and S3": "3 Ge at 2.36 to 2.45 Å"}, "lowest_mixture_of_other_formulas": [{"formula": "GeS2", "space_group": "I-42d", "share_of_atoms": 0.562, "formation_energy_eV_per_atom": -0.399, "structure_is_from": "the Materials Project"}, {"formula": "GeSe", "space_group": "R-3m", "share_of_atoms": 0.25, "formation_energy_eV_per_atom": -0.242, "structure_is_from": "Alexandria"}, {"formula": "Ge", "share_of_atoms": 0.188}], "energy_above_that_mixture_meV_per_atom": 74}, "structure": {"cell": {"a": 4.626, "b": 3.655, "c": 10.96, "beta": 90.07}, "sites": [["Ge", "1a", 0, 0, 0], ["Ge", "1a", 0.4955, 0, 0.3824], ["Ge", "1b", -0.0785, 0.5, 0.4843], ["Ge", "1b", 0.4126, 0.5, 0.8984], ["Se", "1a", 0.7201, 0, 0.8028], ["S", "1a", 0.2169, 0, 0.5641], ["S", "1b", 0.1998, 0.5, 0.3031], ["S", "1b", 0.6994, 0.5, 0.0768]], "relaxed_in": "r²SCAN+rVV10", "before_relaxation": {"source": "a calculated one from the Open Quantum Materials Database", "space_group": "Pm", "cell": {"a": 6.988, "b": 3.563, "c": 8.166, "beta": 90.46}, "sites": [["Ge", "1a", 0, 0, 0], ["Ge", "1a", 0.497, 0, 0.3714], ["Ge", "1b", 0.0907, 0.5, 0.4868], ["Ge", "1b", 0.583, 0.5, 0.8785], ["Se", "1a", 0.7786, 0, 0.7314], ["S", "1a", 0.2788, 0, 0.6145], ["S", "1b", 0.309, 0.5, 0.2422], ["S", "1b", 0.8088, 0.5, 0.1215]]}}, "notes_on_the_results": {"notes": ["The crystal's relaxation moved far from the starting structure.", "Through its 1 Se and 2 S, Ge1 shares edges with 2 Ge, and corners with 2 Ge (Ge–S–Ge 97°). Through their 3 S, Ge2 and Ge3 each share edges with 2 Ge, and corners with 2 Ge (Ge–S–Ge 97°). Through its 2 Se and 1 S, Ge4 shares edges with 2 Ge, and corners with 2 Ge (Ge–Se–Ge 92°).", "The strongest bonds, judged by their lengths, form chains, and the shortest contact between those is Ge–Ge at 2.87 Å.", "The GeSe in the mixture lies 29 meV per atom below a measured form, which is in space group Pnma (COD 1528768).", "No moments survive from a start with parallel spins.", "The band gap is indirect, from a point near k = (0.41, 0, 0.1) to a point near k = (0.46, 0, 0.05). At their nearest, the two edges' k-points lie 0.07 Å⁻¹ apart. The least direct gap lies at a point near k = (0.43, 0, 0.07). Here k is in the reciprocal axes of the conventional cell.", "At its size, the gap in r²SCAN+rVV10 is typically 20 to 40% too narrow, by our tests, and can be under half the real one."]}, "run_times": {"relaxation_and_ground_state": ["The learned potential PET-MAD, first guess at the structure, which DFT may not use (8 atoms): 11 s on 4 vCPUs (Intel Xeon).", "r²SCAN+rVV10 single point (8 atoms, 40 k-points, spin-polarised): 13 s on 4 vCPUs (AMD EPYC).", "r²SCAN+rVV10 relaxation (8 atoms, 40 k-points, 19 steps): 43 s on 4 vCPUs (AMD EPYC).", "r²SCAN+rVV10 relaxation, 2 runs (8 atoms): 10 s (100 k-points, 9 steps) and 17 s (192 k-points, 5 steps) on 16 vCPUs (AMD EPYC).", "r²SCAN+rVV10 single point with band energies (8 atoms, 120 k-points, bands at 219 k-points): 13 s on 16 vCPUs (AMD EPYC).", "r²SCAN+rVV10 single point with band energies, 3 runs (8 atoms, 120 k-points): from 11 s (bands at 20 k-points) to 14 s (bands at 49 k-points) on 4 vCPUs, summing to 39 s.", "Together these used 18 vCPU-minutes."]}}